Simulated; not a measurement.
{"formula": "FeNiPd6", "space_group": "P4/mmm", "property": "magnetic moments under pressure", "method": {"name": "r²SCAN, from cells of slightly less and more volume with the shape and atoms relaxed, at 0 K", "program": "dft", "known_error": "In our tests of r²SCAN on three strongly magnetic metals, the net moment's fall with pressure was within 12% of the measured one in two of them, but three times too small in YFe₂, and in 29 crystals whose d ln m/d ln V was 1 or more, another meta-GGA found no magnetic order in half, and typically differed by a factor of two in the rest."}, "notes": ["The remaining notes are on the crystal's structure and ground state.", "r²SCAN puts the magnetic metals Cr, Fe and Co too low in energy beside many of their compounds, so one that has been made can seem unstable, most of all where that element is among its competing phases.", "r²SCAN can give a metal moments that are too large, or that the real one lacks, and can choose the wrong order."], "caution": "Some of these results are doubtful; see the notes after them.", "structure": {"cell": {"a": 3.857, "c": 7.665}, "sites": [["Fe", "1a", 0, 0, 0], ["Ni", "1b", 0, 0, 0.5], ["Pd", "1c", 0.5, 0.5, 0], ["Pd", "1d", 0.5, 0.5, 0.5], ["Pd", "4i", 0, 0.5, 0.2486]], "relaxed_in": "r²SCAN", "starting_structure": "a guess, made by putting other elements into another crystal's structure, and relaxing or resizing it with learned potentials"}, "values": {"log_moment_slope_with_log_volume": 0.41, "hydrostatic_bulk_modulus_GPa": 178}, "ground_state": {"method": "r²SCAN", "program": "dft", "energy_above_hull_meV_per_atom": 44, "magnetic_order": "ferromagnetic"}, "notes_on_the_results": {"notes": ["With 2% less and more volume (steps of 0.02 in ln V), and the shape and atoms relaxed, in the same magnetic order, the pressure changes by +3.73 and −3.39 GPa, which is a bulk modulus of 178 GPa. Each 1% of volume changes a by 0.32% and c by 0.35%.", "The integral of the spin density's size, which is 0.90 μB per atom, changes by −0.88% when squeezed and by +0.75% when stretched, so d ln m/d ln V is 0.41. The net moment changes by −0.054 and +0.046 μB per formula unit.", "Its elastic constants didn't settle whether the structure is mechanically stable, and these results are for it with its symmetry kept."]}, "run_times": {"this_property": ["r²SCAN relaxation in a fixed cell, 7 runs (8 atoms, 810 k-points, spin-polarised): from 10 s (1 step) to 31 s (3 steps) on 16 vCPUs, summing to 2.5 min."]}}